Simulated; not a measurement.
{"formula": "MgNi2IrO6", "space_group": "R3", "property": "band gap and magnetic moments under pressure", "method": {"name": "r²SCAN+U (U = 2.4 eV on Ni), from cells of slightly less and more volume with the shape and atoms relaxed, at 0 K", "program": "dft", "known_error": "In our tests of r²SCAN on nine mostly stiff crystals without moments, the gap's dE/d ln V was on average 1.0 eV from the measured one and its dE/dP 7 meV per GPa, though a soft crystal's error per GPa can be many times that, and those tests say nothing of a magnet's slopes."}, "notes": ["The remaining notes are on the crystal's structure and ground state.", "The ground state's two gaps alone don't show whether spin–orbit coupling has inverted the bands.", "With spin–orbit coupling a gap in r²SCAN+U is usually too narrow, unless the bands are inverted, so it needn't be nearer the real one than the gap without.", "The magnetic orders were compared without spin–orbit coupling, which is strong on Ir, and can change which is lowest.", "r²SCAN+U can choose the wrong magnetic order, or give one to a crystal that really has none."], "caution": "Some of these results are doubtful; see the notes after them.", "structure": {"cell": {"a": 5.07, "c": 13.724}, "sites": [["Mg", "3a", 0, 0, 0], ["Ni", "3a", 0, 0, 0.2034], ["Ni", "3a", 0, 0, 0.7083], ["Ir", "3a", 0, 0, 0.5094], ["O", "9b", 0.0074, 0.3596, 0.7725], ["O", "9b", 0.0379, 0.6679, 0.2681]], "relaxed_in": "r²SCAN+U (U = 2.4 eV on Ni)", "starting_structure": "a calculated one from the Alexandria database"}, "values": {"gap_slope_with_pressure_meV_per_GPa": -11.6, "gap_slope_with_log_volume_eV": 1.97, "least_direct_gap_slope_with_log_volume_eV": 2.32, "log_moment_slope_with_log_volume": 0.67, "hydrostatic_bulk_modulus_GPa": 170}, "ground_state": {"method": "r²SCAN+U", "program": "dft", "energy_above_hull_meV_per_atom": 37, "band_gap_eV": 0.32, "band_gap_with_spin_orbit_eV": 0.2, "magnetic_order": "ferrimagnetic"}, "notes_on_the_results": {"notes": ["With 1% less and more volume (steps of 0.01 in ln V), and the shape and atoms relaxed, in the same magnetic order, the pressure changes by +1.73 and −1.66 GPa, which is a bulk modulus of 170 GPa. Each 1% of volume changes a by 0.31% and c by 0.39%.", "The r²SCAN+U gap changes by −20 meV when squeezed and by +20 meV when stretched, so dE/d ln V is 1.97 eV and dE/dP is −11.6 meV per GPa.", "The least direct gap changes by −23 meV when squeezed and by +23 meV when stretched, so its dE/d ln V is 2.32 eV and its dE/dP is −13.7 meV per GPa.", "The integral of the spin density's size, which is 0.56 μB per atom, changes by −0.68% when squeezed and by +0.65% when stretched, so d ln m/d ln V is 0.67. The net moment doesn't change.", "Spin–orbit coupling may invert the bands, and these values, which leave it out, could then be far off.", "The remaining notes are on the crystal's structure and ground state.", "The crystal has moments on Ir, which has no U, and in our tests on such compounds the gap in r²SCAN+U was typically a third of HSE06's."]}, "run_times": {"this_property": ["r²SCAN+U relaxation in a fixed cell, 5 runs (10 atoms, 432 k-points, spin-polarised): from 12 s (1 step) to 30 s (5 steps) on 16 vCPUs (AMD EPYC), summing to 1.7 min.", "r²SCAN+U single point with band energies, 3 runs (10 atoms, 432 k-points, bands at 45 k-points, spin-polarised): 12 to 13 s each on 16 vCPUs (AMD EPYC), summing to 38 s.", "Together these used 37 vCPU-minutes."]}}